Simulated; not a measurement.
{"material": "amorphous SiO₂/largely crystalline HfO₂ with an oxide layer of 75% Sr and 25% Mg", "family": "dipole layers between amorphous silica and largely crystalline hafnia", "design": {"dopant": "Mg", "codopant": "Sr", "share": 75}, "added_cations_1e14_per_cm2": {"Mg": 1.81, "Sr": 5.44}, "method": "Learned potentials made this structure. NEP89 quenched the two films, and PET-MAD relaxed them, and then, with every mass set to 25 u, melted the middle of the stack at 5000 K, held it at 3200 K for 4.5 ps, cooled it to 1400 K in 9 ps and then to 100 K, and relaxed it. r²SCAN at 500 eV (PAW, Γ point, dipole correction) then relaxed it for up to 12 steps, towards 0.12 eV/Å. Atoms tagged 0 stayed where the potentials put them, and those tagged 2 moved as one body. The undoped stacks' and crystalline oxides' values were calculated beforehand in the DFT code, with the same PAW files. A threshold shift is the vacuum step of a blank, which is the same stack with a layer of HfO₂, less this stack's.", "check_against_measurements": "This method missed its check: for six elements, differences between mean shifts were 0.32 V off, where 0.25 was allowed and predicting no change gives 0.44. That supports a large change's direction, and not its size. The other quantities are unchecked. Measured with Sr alone, in other stacks: the most negative of five caps of unknown dose (Kirsch et al., Applied Physics Letters, 2008), whose shifts were 0.25 to 0.6 V in size (Sivasubramani et al., VLSI Symposium 2007).", "limits": "There is no silicon channel, gate metal or fixed charge, and the layer was put at the interface by hand. The potentials have no explicit long-range electrostatics. PET-MAD's energies favour large dipoles more than r²SCAN's do, so it probably exaggerates differences between layers. The slab's free faces can set its gap. The melt's height is fixed by an assumed volume for each oxide, which the added thickness mostly repeats.", "note": "This is one small glass. Its step scatters from glass to glass by 0.6 to 1.2 V, depending on the layer, so only the mean of many is a prediction. A state's shares are as the DFT code divides it among the atoms, and another division would give other shares.", "zero_of_the_shifts": "The blank only adds HfO₂ to HfO₂, which should shift nothing, yet its vacuum step lies 0.26 ± 0.05 V from that of the stack with no layer, for an unknown cause. So the zero of these shifts is unsure by about that much, and those from the blank were mostly more negative than the measured ones.", "threshold_shift_of_all_cells_V": {"mean": -1.016, "standard_error": 0.078, "cells": 127, "mean_from_the_stack_with_no_layer": -0.744}, "r2SCAN": {"vacuum_step_hafnia_less_silica_eV": -1.252, "slab_gap_eV": 3.344, "highest_filled_state_shares": {"O": 0.94, "Si": 0.04, "Hf": 0.0, "Mg": 0.0, "Sr": 0.02}, "lowest_empty_state_shares": {"O": 0.45, "Si": 0.0, "Hf": 0.52, "Mg": 0.01, "Sr": 0.01}, "threshold_shift_V": -0.024, "largest_force_left_eV_per_angstrom": 0.068, "dopants": {"Mg": {"effective_coordination_number": 3.86, "oxygen_bond_angstrom": 1.995, "share_of_its_oxygens_on_Si": 0.88, "share_of_its_oxygens_on_Hf": 0.25}, "Sr": {"effective_coordination_number": 5.07, "oxygen_bond_angstrom": 2.533, "share_of_its_oxygens_on_Si": 0.58, "share_of_its_oxygens_on_Hf": 0.58}}, "Si_O_Si_bridges": 41, "oxygens_on_one_Si": 14, "O_O_bonds": 0}, "structure_from_the_learned_potentials": {"cell_angstrom": [10.5, 10.5, 29.0], "elements": "O O O O O O Si O Si Si Si O O O O O Si Si Si O O O O O O Si Si Si O O O Si O O O O Si O O O O Si O O O O Si Si O O Si Si O O Si O O O O O Si Si Si Si O O O Si O O O Si O O Hf O O Hf Hf Hf O O O Hf O O O O Hf O O O Hf O O Hf O O O O Hf O Hf O O Hf O O O O O O Hf Hf Hf O Hf Hf O O O Hf Hf O Hf O O O Hf O Hf O O O O O O O O Hf Hf O O Hf Mg O O O Sr Sr O O Sr Mg Sr O Sr O O Sr", "tags": "0100011001001011101011011001110111101000011011110111000011000001101010102222111211211221221221212221112212222111221111111222111212112121212222111111111111111111", "positions_angstrom": [[2.609, 7.785, 8.268], [6.105, 5.689, 11.689], [5.663, 5.964, 8.485], [4.306, 8.141, 6.32], [8.296, 1.01, 6.156], [8.719, 5.329, 11.667], [7.294, 0.072, 14.442], [8.242, 5.737, 7.48], [5.286, 4.387, 8.419], [8.982, 3.697, 11.553], [10.488, 8.053, 6.434], [6.395, 3.799, 7.41], [2.821, 10.427, 12.719], [2.153, 3.563, 5.7], [5.192, 3.967, 9.966], [1.346, 9.698, 9.416], [2.332, 3.927, 11.799], [8.825, 5.439, 5.994], [1.288, 8.109, 9.096], [3.838, 4.085, 7.757], [7.292, 10.264, 12.82], [3.666, 6.196, 10.786], [0.274, 1.742, 5.99], [9.624, 3.277, 12.987], [1.954, 2.496, 12.338], [6.728, 1.001, 6.487], [0.624, 3.317, 6.234], [3.535, 9.06, 12.329], [7.701, 6.84, 9.797], [9.942, 0.378, 10.824], [6.477, 1.127, 8.115], [4.829, 9.977, 9.934], [1.694, 5.338, 12.346], [6.293, 9.495, 10.602], [3.974, 4.054, 12.13], [6.797, 8.0, 7.504], [0.836, 3.301, 9.361], [1.538, 8.068, 5.916], [9.853, 0.628, 8.184], [2.889, 5.972, 6.245], [6.051, 10.086, 6.063], [2.279, 6.651, 11.541], [1.341, 1.713, 9.49], [4.785, 4.361, 5.34], [5.081, 8.821, 12.898], [2.05, 4.031, 10.167], [1.819, 9.068, 16.394], [0.288, 0.417, 9.52], [9.567, 6.902, 5.696], [9.976, 3.486, 10.228], [6.526, 8.997, 12.142], [7.548, 6.36, 11.332], [9.976, 4.324, 5.664], [4.895, 9.647, 8.384], [7.15, 6.618, 8.297], [6.222, 2.207, 5.503], [2.621, 7.755, 12.671], [1.225, 7.215, 10.447], [7.487, 4.775, 5.231], [0.604, 3.731, 7.788], [3.409, 4.463, 6.223], [5.507, 8.925, 7.066], [6.265, 3.812, 5.789], [4.769, 5.059, 11.099], [3.733, 9.013, 10.693], [0.049, 7.833, 8.086], [8.608, 0.953, 14.769], [2.859, 7.511, 6.684], [7.63, 2.886, 11.306], [9.984, 9.557, 6.085], [7.509, 7.722, 12.23], [9.77, 0.587, 6.577], [8.903, 3.641, 21.755], [1.91, 8.892, 21.762], [7.153, 10.306, 22.24], [3.653, 1.246, 23.769], [1.004, 2.339, 18.602], [2.838, 1.266, 17.851], [1.991, 4.0, 19.502], [5.405, 2.393, 23.343], [0.21, 4.879, 20.17], [3.637, 2.796, 18.863], [3.658, 8.937, 23.72], [8.533, 3.337, 14.685], [3.533, 7.623, 19.125], [1.906, 6.17, 21.952], [7.156, 6.496, 23.765], [0.024, 7.554, 19.502], [7.155, 5.055, 22.239], [1.906, 3.642, 21.758], [8.743, 10.338, 18.028], [5.408, 3.639, 21.756], [3.654, 10.305, 22.244], [7.162, 5.07, 20.087], [8.905, 8.89, 21.759], [5.401, 3.997, 19.533], [0.156, 6.496, 23.767], [5.403, 0.918, 21.955], [7.155, 1.247, 23.765], [1.922, 7.478, 16.554], [5.125, 9.552, 16.093], [5.886, 9.308, 17.987], [8.904, 2.393, 23.34], [3.656, 3.688, 23.714], [3.701, 4.941, 20.194], [1.907, 7.641, 23.344], [1.905, 0.92, 21.954], [0.154, 1.248, 23.767], [3.657, 6.494, 23.765], [4.966, 7.556, 16.225], [1.869, 9.779, 17.934], [2.007, 5.176, 17.974], [0.155, 10.307, 22.243], [3.655, 5.055, 22.239], [9.01, 5.832, 19.565], [5.291, 5.0, 17.739], [6.787, 0.812, 18.338], [3.625, 6.203, 17.09], [6.317, 2.254, 19.493], [0.235, 10.035, 20.141], [2.579, 1.951, 16.131], [5.406, 7.642, 23.341], [1.905, 2.393, 23.343], [0.154, 8.938, 23.718], [5.039, 8.778, 19.69], [3.648, 10.094, 20.049], [7.1, 10.019, 20.091], [8.905, 0.917, 21.952], [1.704, 8.636, 19.664], [5.403, 8.89, 21.756], [8.969, 9.103, 19.578], [8.066, 7.45, 18.796], [5.406, 6.167, 21.95], [10.27, 2.907, 15.922], [7.152, 8.939, 23.715], [8.767, 5.179, 15.205], [7.155, 3.69, 23.717], [3.17, 9.709, 15.737], [0.152, 3.689, 23.714], [0.155, 5.057, 22.24], [8.906, 7.642, 23.344], [8.906, 6.169, 21.953], [9.211, 4.754, 17.935], [9.675, 2.847, 17.739], [2.61, 1.066, 11.102], [4.497, 0.95, 10.491], [7.391, 9.276, 15.464], [3.32, 5.092, 15.59], [7.194, 6.467, 16.547], [4.784, 3.158, 15.929], [0.49, 9.64, 15.677], [5.771, 0.561, 14.729], [0.818, 5.315, 15.714], [9.187, 10.085, 16.167], [1.147, 1.182, 14.268], [6.622, 3.271, 14.364], [7.813, 0.974, 9.897], [4.914, 0.906, 17.318], [7.872, 2.181, 17.252], [5.668, 2.156, 12.467]]}, "structure_after_r2SCAN": {"cell_angstrom": [10.5, 10.5, 29.0], "elements": "O O O O O O Si O Si Si Si O O O O O Si Si Si O O O O O O Si Si Si O O O Si O O O O Si O O O O Si O O O O Si Si O O Si Si O O Si O O O O O Si Si Si Si O O O Si O O O Si O O Hf O O Hf Hf Hf O O O Hf O O O O Hf O O O Hf O O Hf O O O O Hf O Hf O O Hf O O O O O O Hf Hf Hf O Hf Hf O O O Hf Hf O Hf O O O Hf O Hf O O O O O O O O Hf Hf O O Hf Mg O O O Sr Sr O O Sr Mg Sr O Sr O O Sr", "tags": "0100011001001011101011011001110111101000011011110111000011000001101010102222111211211221221221212221112212222111221111111222111212112121212222111111111111111111", "positions_angstrom": [[2.609, 7.785, 8.268], [6.122, 5.774, 11.658], [5.663, 5.964, 8.485], [4.306, 8.141, 6.32], [8.296, 1.01, 6.156], [8.75, 5.44, 11.686], [7.455, 0.27, 14.326], [8.242, 5.737, 7.48], [5.286, 4.387, 8.419], [9.026, 3.807, 11.622], [10.488, 8.053, 6.434], [6.395, 3.799, 7.41], [2.86, 10.564, 12.702], [2.153, 3.563, 5.7], [5.184, 4.017, 9.98], [1.367, 9.755, 9.337], [2.345, 4.063, 11.746], [8.825, 5.439, 5.994], [1.292, 8.159, 9.08], [3.838, 4.085, 7.757], [7.421, 10.354, 12.739], [3.677, 6.308, 10.754], [0.274, 1.742, 5.99], [9.647, 3.438, 13.072], [1.977, 2.628, 12.269], [6.728, 1.001, 6.487], [0.624, 3.317, 6.234], [3.574, 9.197, 12.323], [7.71, 6.889, 9.779], [9.967, 0.41, 10.813], [6.477, 1.127, 8.115], [4.855, 10.07, 9.911], [1.707, 5.46, 12.313], [6.321, 9.595, 10.571], [3.974, 4.197, 12.127], [6.797, 8.0, 7.504], [0.843, 3.362, 9.374], [1.538, 8.068, 5.916], [9.853, 0.628, 8.184], [2.889, 5.972, 6.245], [6.051, 10.086, 6.063], [2.311, 6.782, 11.539], [1.34, 1.773, 9.494], [4.785, 4.361, 5.34], [5.134, 8.99, 12.881], [2.074, 4.131, 10.116], [1.936, 9.527, 16.345], [0.308, 0.458, 9.509], [9.567, 6.902, 5.696], [10.02, 3.574, 10.285], [6.572, 9.116, 12.108], [7.568, 6.444, 11.326], [9.976, 4.324, 5.664], [4.895, 9.647, 8.384], [7.15, 6.618, 8.297], [6.222, 2.207, 5.503], [2.681, 7.874, 12.67], [1.231, 7.335, 10.469], [7.487, 4.775, 5.231], [0.604, 3.731, 7.788], [3.409, 4.463, 6.223], [5.507, 8.925, 7.066], [6.265, 3.812, 5.789], [4.776, 5.169, 11.073], [3.756, 9.125, 10.689], [0.049, 7.833, 8.086], [8.719, 1.209, 14.641], [2.859, 7.511, 6.684], [7.686, 2.992, 11.313], [9.984, 9.557, 6.085], [7.517, 7.814, 12.209], [9.77, 0.587, 6.577], [9.12, 4.24, 21.634], [2.127, 9.491, 21.641], [7.37, 10.904, 22.12], [3.87, 1.845, 23.648], [1.186, 2.814, 18.573], [2.965, 1.788, 17.807], [2.17, 4.505, 19.422], [5.622, 2.992, 23.222], [0.456, 5.497, 20.081], [3.836, 3.318, 18.781], [3.875, 9.536, 23.6], [8.493, 3.579, 14.81], [3.725, 8.18, 19.056], [2.123, 6.769, 21.832], [7.373, 7.095, 23.644], [0.242, 8.108, 19.463], [7.372, 5.654, 22.118], [2.122, 4.241, 21.637], [9.024, 11.14, 17.979], [5.625, 4.238, 21.635], [3.871, 10.904, 22.123], [7.347, 5.683, 19.96], [9.122, 9.489, 21.638], [5.586, 4.571, 19.414], [0.373, 7.095, 23.646], [5.62, 1.517, 21.834], [7.372, 1.846, 23.644], [2.035, 7.944, 16.546], [5.188, 10.018, 16.01], [6.072, 9.828, 17.873], [9.121, 2.992, 23.219], [3.873, 4.287, 23.594], [3.887, 5.501, 20.071], [2.124, 8.24, 23.224], [2.122, 1.519, 21.833], [0.371, 1.847, 23.646], [3.874, 7.093, 23.644], [5.072, 8.046, 16.151], [2.044, 10.293, 17.847], [2.167, 5.633, 17.869], [0.372, 10.906, 22.122], [3.872, 5.654, 22.118], [9.239, 6.319, 19.402], [5.436, 5.53, 17.62], [6.896, 1.376, 18.152], [3.735, 6.698, 16.985], [6.563, 2.838, 19.304], [0.433, 10.604, 20.021], [2.683, 2.441, 16.076], [5.623, 8.241, 23.22], [2.122, 2.992, 23.222], [0.371, 9.537, 23.597], [5.234, 9.337, 19.588], [3.872, 10.684, 19.919], [7.317, 10.567, 19.947], [9.122, 1.516, 21.832], [1.91, 9.159, 19.579], [5.62, 9.489, 21.635], [9.19, 9.678, 19.474], [8.431, 8.004, 18.525], [5.623, 6.766, 21.829], [10.391, 3.132, 15.942], [7.37, 9.538, 23.594], [8.818, 5.431, 15.258], [7.372, 4.288, 23.596], [3.252, 10.15, 15.614], [0.369, 4.288, 23.593], [0.372, 5.656, 22.119], [9.123, 8.241, 23.223], [9.123, 6.768, 21.832], [9.422, 4.951, 17.995], [9.777, 3.015, 17.723], [2.649, 1.174, 11.083], [4.522, 1.053, 10.44], [7.564, 9.552, 15.428], [3.432, 5.596, 15.484], [7.317, 6.99, 16.38], [4.864, 3.679, 15.844], [0.57, 10.044, 15.674], [5.936, 0.808, 14.572], [0.912, 5.544, 15.714], [9.279, 10.466, 16.135], [1.151, 1.534, 14.251], [6.644, 3.588, 14.243], [7.854, 1.084, 9.909], [5.022, 1.394, 17.191], [7.87, 2.688, 16.883], [5.707, 2.342, 12.444]]}, "run_times": ["melt and quench of 2 cells with the learned potential PET-MAD, 64 runs (160 atoms): 2,063 to 6,401 s each on 4 vCPUs (AMD EPYC, Intel Xeon).", "r²SCAN relaxation, 127 runs (160 atoms): 87 to 799 s each on 16 vCPUs (AMD EPYC, Intel Xeon).", "HSE06 single point, 4 runs (160 atoms): 402 to 529 s each on 16 vCPUs (AMD EPYC)."]}